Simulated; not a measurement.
{"formula": "NaEuAs2O7", "space_group": "C2", "property": "electric field gradients and quadrupole couplings", "method": {"name": "r²SCAN", "program": "dft", "known_error": "In our tests on 74 crystals, none a known magnet or with a U, 83 quadrupole couplings lay typically 10% from the measured ones, but small ones can be far off, and in four salts with nearly degenerate d orbitals Fe's Mössbauer splittings were mostly 1.6 to 3 times too large."}, "notes": ["The gradients are for atoms at rest. Vzz is the tensor's principal value of largest size. A coupling is the size of eQVzz/h, for the isotope's tabulated quadrupole moment Q (Stone, IAEA, INDC(NDS)-0833, 2021). A site's number counts its element's sites in the structure's order.", "Spin–orbit coupling is left out, which can move the gradients at and beside Eu. In our tests it moved some heavy elements' by next to nothing, and Bi's in Bi₂Se₃ by over half.", "The gradients are those of the magnetic state, whose order, uneven filling of the orbitals or slight distortion can give a site a gradient or an asymmetry that the structure's symmetry forbids. Where it makes a site's atoms differ, the largest is given. An NQR line leaves out the hyperfine field of that order, which would split it.", "The remaining notes are on the crystal's structure and ground state.", "r²SCAN puts Eu's filled 4f levels too high, which narrows the gap of a compound of divalent Eu or closes it, and its volume can be 5% too small. It also binds trivalent Eu too weakly, by about 0.6 eV for each Eu atom beyond its usual error, in our test against measurement.", "Beside the open 4f shell of trivalent Ce, Eu or Yb, the gap in r²SCAN usually opens at the 4f levels, and was 4 to 8 times too narrow in our tests on five oxides.", "r²SCAN can choose the wrong magnetic order, or give one to a crystal that really has none."], "caution": "The crystal's structure or ground state is in some doubt; see the notes after the results.", "values": {"sites": {"Na": {"Vzz_1e21_V_per_m2": 1.44, "asymmetry": 0.33, "isotope": "23Na", "quadrupole_coupling_size_MHz": 3.62, "highest_NQR_line_MHz": 1.84}, "Eu": {"Vzz_1e21_V_per_m2": null}, "As": {"Vzz_1e21_V_per_m2": 13.4, "asymmetry": 0.07, "Vzz_axis": "towards a neighbouring O", "isotope": "75As", "quadrupole_coupling_size_MHz": 100, "highest_NQR_line_MHz": 50.2}, "O1": {"Vzz_1e21_V_per_m2": 15.6, "asymmetry": 0.42, "isotope": "17O", "quadrupole_coupling_size_MHz": 9.66, "highest_NQR_line_MHz": 2.81}, "O2": {"Vzz_1e21_V_per_m2": 13.5, "asymmetry": 0.12, "isotope": "17O", "quadrupole_coupling_size_MHz": 8.35, "highest_NQR_line_MHz": 2.5}, "O3": {"Vzz_1e21_V_per_m2": 13.1, "asymmetry": 0.21, "isotope": "17O", "quadrupole_coupling_size_MHz": 8.1, "highest_NQR_line_MHz": 2.41}, "O4": {"Vzz_1e21_V_per_m2": 13.3, "asymmetry": 0.14, "isotope": "17O", "quadrupole_coupling_size_MHz": 8.23, "highest_NQR_line_MHz": 2.46}}}, "structure": {"cell": {"a": 7.144, "b": 9.36, "c": 5.017, "beta": 102.62}, "sites": [["Na", "2a", 0, 0, 0], ["Eu", "2a", 0, 0.6159, 0], ["As", "4c", 0.213, 0.2902, 0.4159], ["O", "2b", 0, 0.2305, 0.5], ["O", "4c", 0.1281, 0.8036, 0.2871], ["O", "4c", 0.1828, 0.4452, 0.2497], ["O", "4c", 0.2519, 0.1539, 0.219]], "relaxed_in": "r²SCAN", "starting_structure": "a calculated one from the Alexandria database"}, "ground_state": {"method": "r²SCAN", "program": "dft", "energy_above_hull_meV_per_atom": 27, "magnetic_order": "ferromagnetic", "kind_of_order_is_decided_in_this_method": false}, "notes_on_the_results": {"notes": ["In 10²¹ V/m², Vzz comes out as +6.52 (asymmetry 0.48) at Eu. That isn't given as a value, since the f shell isn't half full, and this calculation can't be relied on for which of its orbitals are filled.", "Among the atoms of As, Vzz lies along 2 different directions.", "By Löwdin's projections, As's p orbital along the axis of Vzz holds 0.65 electrons, and the two across it 0.66 each on average. These counts move charge from anions to cations, so they compare only between sites with like neighbours, and to about 0.03 electron. In our tests an imbalance of under 0.2 electron followed the gradient poorly.", "The remaining notes are on the crystal's structure and ground state.", "Its Eu has a moment of about 6 μB, which marks it as trivalent, or nearly so. The real trivalent ion has no moment in its ground state, since its orbital moment, which is left out here, cancels its spin. r²SCAN also puts its one empty majority-spin 4f level at or just above the Fermi level, which closes any real gap or makes it far too narrow.", "The magnetic order is undecided, since the lowest states are too close to rank with confidence.", "The gap depends on the order: in r²SCAN and on the same k-points, another state, with opposed spins and no net moment, has a gap that is 0.08 eV wider."]}, "run_times": {"this_property": ["r²SCAN single point with electric field gradients (11 atoms, 288 k-points, spin-polarised): 89 s on 16 vCPUs (Intel Xeon).", "r²SCAN single point (11 atoms, 288 k-points, spin-polarised): 76 s on 16 vCPUs (Intel Xeon).", "Together these used 44 vCPU-minutes."]}}